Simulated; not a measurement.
{"formula": "Na3ThPu2Se6", "space_group": "C2/m", "property": "relaxed structure and formation energy", "method": {"name": "r²SCAN+rVV10", "program": "dft", "known_error": "On compounds of Pa to Cm in our tests, with or without rVV10, it missed over 50 measured formation enthalpies by 0.07 to 0.08 eV per atom and 147 volumes by 2.2% on average."}, "notes": ["A learned potential took the relaxation's first steps, and DFT finished it. No distortion of lower symmetry was looked for, except any that an order of spins or orbitals brings, so the crystal may be unstable against one.", "The values with spin–orbit coupling rest on a further run, with no atom moved and the spins started along c. All the others leave it out. With Pa to Cm we haven't tested the coupling's effect on the formation energy against measurement, and it can differ much between functionals and between programs.", "The hull is built from a list of measured and predicted phases of these elements, in the same method. Most of those were relaxed by a learned potential and then loosely by DFT, which in a few left the potential's cell as it was.", "In our tests the cohesive energies of Th to Cm missed by up to 1 eV per atom.", "The density takes Pu's mass number as 244.", "The states at the Fermi level are averaged over about 0.1 eV.", "A label such as Na1 counts that element's sites, in the structure's order.", "The formation energy is relative to bcc Na, fcc Th, distorted δ-Pu (not its usual form, antiferromagnetic in r²SCAN+rVV10, unlike the real metal) and trigonal Se.", "Our list of phases has no other structure of this formula, so none was compared.", "A partly filled 5f shell has several states in r²SCAN, and a calculation can end in one that is up to 0.1 eV per atom above the lowest, with another gap and another ranking of the magnetic orders. In our tests, r²SCAN's volumes for metals with moments on plutonium ran from 6% too small to 10% too large.", "The moments on plutonium are the spins alone, without the orbital moment, which opposes the spin and is usually as large or larger. The real moments on plutonium, and their order, may be quite different, and in many such metals they vanish. With five 5f electrons plutonium's real moment is about 1 μB at most, and with six it is zero, so a larger spin here doesn't mean a larger real moment.", "Thorium and plutonium have no stable isotopes, so this crystal is radioactive.", "r²SCAN+rVV10 can give a metal moments that are too large, or that the real one lacks, and can choose the wrong order."], "caution": "Some of these results are doubtful; see the notes after them.", "values": {"formation_energy_eV_per_atom": -1.781, "energy_above_hull_meV_per_atom": 8, "cohesive_energy_eV_per_atom": 4.56, "band_gap_eV": 0.0, "states_at_fermi_level_per_eV_per_atom": 0.69, "unenhanced_sommerfeld_coefficient_mJ_per_K2_per_mol_of_atoms": 1.64, "density_g_per_cm3": 6.52, "volume_Å3_per_atom": 26.8, "magnetic_order": "ferromagnetic", "kind_of_order_is_decided_in_this_method": false, "net_moment_μB_per_formula_unit": 11.0, "formation_energy_with_spin_orbit_eV_per_atom": -1.757, "band_gap_with_spin_orbit_eV": 0.0, "states_at_fermi_level_with_spin_orbit_per_eV_per_atom": 0.68, "dimensions_of_bonding": 3, "is_polar": false, "nearest_neighbours_Å": {"Th–Se": 2.92, "Pu–Se": 2.96, "Na–Se": 3.01}, "neighbours": {"Na1": "6 Se (4 at 3.02 and 2 at 3.06 Å) [NaSe₆ octahedron]", "Na2": "6 Se (2 at 3.01, 2 at 3.04 and 2 at 3.05 Å) [NaSe₆ octahedron]", "Th": "6 Se at 2.92 Å [ThSe₆ octahedron]", "Pu": "6 Se (2 at 2.96 and 4 at 2.97 Å) [PuSe₆ octahedron, angles 86 to 93°]", "Se1": "1 Th at 2.92 Å, 2 Pu at 2.96 Å and 3 Na (2 at 3.04 and 1 at 3.06 Å)", "Se2": "1 Th at 2.92 Å, 2 Pu at 2.97 Å and 3 Na (1 at 3.01, 1 at 3.02 and 1 at 3.05 Å)"}, "lowest_mixture_of_other_formulas": [{"formula": "Na2ThSe3", "space_group": "C2/m", "share_of_atoms": 0.5, "formation_energy_eV_per_atom": -1.76, "structure_is_from": "Alexandria"}, {"formula": "NaPu3Se4", "space_group": "Cmmm", "share_of_atoms": 0.333, "formation_energy_eV_per_atom": -1.846, "structure_is_by_analogy": true}, {"formula": "NaPuSe2", "space_group": "R-3m", "share_of_atoms": 0.167, "formation_energy_eV_per_atom": -1.763, "structure_is_by_analogy": true}], "energy_above_that_mixture_meV_per_atom": 8}, "structure": {"cell": {"a": 7.348, "b": 12.794, "c": 7.272, "beta": 109.82}, "sites": [["Na", "2a", 0, 0, 0], ["Na", "4g", 0, 0.3314, 0], ["Th", "2d", 0, 0.5, 0.5], ["Pu", "4h", 0, 0.1666, 0.5], ["Se", "4i", 0.2501, 0, 0.7386], ["Se", "8j", 0.2439, 0.336, 0.74]], "relaxed_in": "r²SCAN+rVV10", "before_relaxation": {"source": "a calculated one from the Alexandria database", "space_group": "C2/m", "cell": {"a": 7.368, "b": 12.762, "c": 7.392, "beta": 109.4}, "sites": [["Na", "2a", 0, 0, 0], ["Na", "4g", 0, 0.3322, 0], ["Th", "2d", 0, 0.5, 0.5], ["Pu", "4h", 0, 0.1666, 0.5], ["Se", "4i", 0.2468, 0, 0.7341], ["Se", "8j", 0.2437, 0.3344, 0.7343]]}}, "notes_on_the_results": {"notes": ["Through its 6 Se, each Na shares edges with 6 Na, 2 Th and 4 Pu, and corners with 2 Th and 4 Pu. Through its 6 Se, Th shares edges with 6 Na and 6 Pu, and corners with 6 Na. Through its 6 Se, Pu shares edges with 6 Na, 3 Th and 3 Pu, and corners with 6 Na.", "The magnetic order is undecided, since the lowest states are too close to rank with confidence.", "Its Fermi level lies about 0.1 eV above a gap of about 0.3 eV, with 1 electron between them for every 12 atoms. DFT can miss strong correlation in the 5f bands of plutonium, so the real states at the Fermi level may be quite different."]}, "run_times": {"relaxation_and_ground_state": ["The learned potential PET-OMat, first guess at the structure, which DFT may not use (12 atoms): 10 s on 4 vCPUs (AMD EPYC).", "r²SCAN+rVV10 single point (12 atoms, 36 k-points, spin-polarised): 9.8 min on 4 vCPUs (Intel Xeon).", "r²SCAN+rVV10 single point, 19 runs (spin-polarised): from 34 s (12 atoms, 144 k-points, light settings) to 5.6 min (24 atoms, 144 k-points) on 16 vCPUs, summing to 32 min.", "r²SCAN+rVV10 relaxation (12 atoms, 5×5×5 k-mesh, spin-polarised, 6 steps): 6.5 min on 16 vCPUs (Intel Xeon).", "r²SCAN+rVV10 single point with band energies, 3 runs (12 atoms, 288 k-points, spin-polarised): from 3.4 min (bands at 85 k-points) to 5.0 min (bands at 241 k-points) on 16 vCPUs (Intel Xeon), summing to 12 min.", "r²SCAN+rVV10 single point with density of states (12 atoms, 4×4×4 k-mesh, 8×8×8 k-mesh for the density of states, spin-polarised): 68 s on 16 vCPUs (AMD EPYC).", "r²SCAN+rVV10+SOC single point with density of states (12 atoms, 4×4×4 k-mesh, 8×8×8 k-mesh for the density of states): 12 min on 16 vCPUs (AMD EPYC).", "Together these used 18 vCPU-hours."]}}